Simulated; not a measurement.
{"formula": "Bi2O2(SeO4)", "space_group": "Ccce", "property": "Seebeck coefficient against doping and temperature", "of": {"carriers": "holes"}, "method": {"name": "Boltzmann equation at a constant relaxation time, on r²SCAN's bands with spin–orbit coupling", "program": "The DFT code and BoltzTraP2 26.3.1"}, "notes": ["BoltzTraP2 interpolated the bands from 173 k-points that symmetry leaves distinct, and misses further points near the edges by about 1 meV.", "Each mass is that of one parabolic band with as many holes and the same conductivity or Seebeck coefficient.", "The values without an axis are for grains of all orientations side by side.", "While one sign of carrier conducts, the coefficient depends on how the relaxation time changes with energy, and not on its length. The second set of values has scattering in proportion to the density of states, which in doped crystals missed measurements by more, nearly always falling short, and sometimes had the wrong sign.", "Doping only moves the Fermi level in the static crystal's bands, which is crude at 10²¹ per cm³. Phonon drag and polarons are left out, and whether the crystal can be so doped or so heated isn't calculated.", "The remaining notes are on the crystal's structure and ground state.", "With spin–orbit coupling a gap in r²SCAN is usually too narrow, so it needn't be nearer the real one than the gap without."], "caution": "Some of these results are doubtful; see the notes after them.", "values": {"net_doping_per_cm3": [1e+18, 1e+19, 1e+20, 1e+21], "seebeck_coefficient_microvolt_per_K": {"300 K": [680, 482, 284, 97], "600 K": [746, 547, 349, 156], "900 K": [788, 590, 392, 196]}, "seebeck_coefficient_with_scattering_by_density_of_states_microvolt_per_K": {"300 K": [661, 462, 266, 70], "600 K": [711, 512, 314, 112], "900 K": [746, 547, 349, 149]}, "seebeck_coefficient_by_axis_microvolt_per_K": {"a": {"300 K": [661, 462, 266, 88], "600 K": [736, 538, 341, 152], "900 K": [785, 586, 388, 196]}, "b": {"300 K": [713, 514, 316, 118], "600 K": [765, 567, 368, 168], "900 K": [792, 594, 395, 195]}, "c": {"300 K": [690, 492, 291, 93], "600 K": [744, 546, 348, 152], "900 K": [789, 591, 393, 199]}}, "conductivity_over_relaxation_time_1e18_per_ohm_m_s": {"300 K": [0.013, 0.13, 1.3, 12], "600 K": [0.011, 0.11, 1.1, 9.9], "900 K": [0.0083, 0.083, 0.82, 7.4]}, "conductivity_over_relaxation_time_by_axis_1e18_per_ohm_m_s": {"a": {"300 K": [0.02, 0.2, 1.9, 15], "600 K": [0.015, 0.14, 1.4, 12], "900 K": [0.011, 0.11, 1.0, 9.3]}, "b": {"300 K": [0.0074, 0.074, 0.76, 9.0], "600 K": [0.0077, 0.077, 0.77, 7.5], "900 K": [0.0061, 0.061, 0.6, 5.6]}, "c": {"300 K": [0.013, 0.13, 1.3, 13], "600 K": [0.011, 0.11, 1.1, 9.9], "900 K": [0.0083, 0.083, 0.82, 7.4]}}, "fermi_level_below_the_valence_band_top_eV": {"300 K": [-0.15, -0.09, -0.03, 0.07], "600 K": [-0.35, -0.23, -0.1, 0.04], "900 K": [-0.57, -0.39, -0.21, -0.02]}, "conductivity_mass_in_electron_masses": {"300 K": [2.1, 2.1, 2.1, 2.3], "600 K": [2.5, 2.5, 2.6, 2.8], "900 K": [3.4, 3.4, 3.4, 3.8]}, "seebeck_mass_in_electron_masses": {"300 K": [4.2, 4.2, 4.1, 3.5], "600 K": [3.5, 3.5, 3.5, 3.2], "900 K": [3.3, 3.3, 3.2, 3.1]}, "highest_power_factor_over_relaxation_time_1e10_W_per_m_K2_s": {"300 K": 15, "600 K": 25, "900 K": 29}, "doping_at_that_power_factor_per_cm3": {"300 K": 4e+20, "600 K": 7e+20, "900 K": 1e+21}, "seebeck_coefficient_at_that_power_factor_microvolt_per_K": {"300 K": 167, "600 K": 181, "900 K": 196}, "gap_of_these_bands_eV": 2.26}, "structure": {"origin_choice": 2, "cell": {"a": 5.727, "b": 15.221, "c": 5.746}, "sites": [["Bi", "8f", 0, 0.5788, 0.25], ["Se", "4a", 0, 0.25, 0.25], ["O", "8h", 0.25, 0, 0.0116], ["O", "16i", 0.1569, 0.1803, 0.4063]], "relaxed_in": "r²SCAN", "starting_structure": "a guess, made by putting other elements into another crystal's structure, and relaxing or resizing it with learned potentials"}, "ground_state": {"method": "r²SCAN", "program": "dft", "energy_above_hull_meV_per_atom": 9, "magnetic_order": "none"}, "notes_on_the_results": {"notes": ["The bands have a gap of 2.26 eV, against a gap of 2.74 eV without spin–orbit coupling.", "Within 0.3 eV of their top, the valence bands have maxima at Γ (one valley), at the zone-boundary point k = (0.5, 0.5, 0.5) (one valley, 0.15 eV lower), at a point near k = (0.43, 0.99, 0.5) (2 valleys, 0.16 eV lower) and at the zone-boundary point k = (0.5, 0.5, 0) (2 valleys, 0.24 eV lower). Here k is in the reciprocal axes of the conventional cell. Valleys with a barrier of under 15 meV between them count as one.", "The highest power factor is sought among the dopings of 10¹⁷ to 10²¹ per cm³ that give the coefficient the carriers' own sign, and leave the Fermi level within 0.5 eV of the gap. At 900 K it is still rising at one of those limits.", "The remaining notes are on the crystal's structure and ground state.", "Without spin–orbit coupling, a wide gap in r²SCAN of an oxide of Bi is typically within about 10% of the measured edge of absorption."], "on_the_method": {"known_error": "In our only tests with gaps over 1 eV in r²SCAN, on three oxides and TiCoSb, whose gaps reach 2.2 eV, it fell short of all 14 measured coefficients, typically by a third."}}, "run_times": {"this_property": ["r²SCAN+SOC single point with band energies, 3 runs (18 atoms, 36 k-points): from 21 s (bands at 37 k-points) to 47 s (bands at 114 k-points) on 16 vCPUs (AMD EPYC), summing to 97 s.", "BoltzTraP2, band interpolation and Boltzmann transport (18 atoms, 12 bands, 173 irreducible k-points): 4 s on 4 vCPUs (AMD EPYC).", "BoltzTraP2, band interpolation and search for valleys (18 atoms, 12 bands, 173 irreducible k-points): 2 s on 4 vCPUs (AMD EPYC).", "Together these used 26 vCPU-minutes."]}}